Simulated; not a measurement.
{"material": "amorphous Al₀.₆Pr₀.₄O₁.₅ on 4H-SiC", "family": "amorphous insulators on GaN and silicon carbide", "design": {"channel": "4H-SiC", "host": "Al", "guest": "Pr", "share": 0.4, "nitrogen": 0}, "what": "one cell of amorphous Al₀.₆Pr₀.₄O₁.₅", "formula": "Al25Pr17O63", "method": "Quenched from the melt with the learned potential PET-MAD, which also gave the vibrations, and relaxed with its cell in r²SCAN (our DFT code). The gap with vibrations is from one snapshot, so its difference from the gap at rest is noisy. A gap is at Γ. It passes over one filled level for every 20 anions, and up to as many empty ones that are spread over fewer than ten atoms. The optical permittivity is from r²SCAN in VASP.", "check_against_measurements": {"summary": "Barriers for holes were compared with 18 photoemission values from three groups, mostly of simple oxides on GaN. A change of insulator within one group's values was 0.63 eV off, against 1.03 eV for predicting no change, but among the metal oxides alone it was hardly better than predicting no change. Barriers for electrons failed the same check (1.6 eV off, no better than no change), and oxynitrides, the interface's own dipole and the other properties are unchecked.", "properties": {"barrier for holes": {"bar": "missed, with an error in a change of 0.63 eV, where 0.5 was allowed and predicting no change gives 1.03", "least_change_taken_as_resolved": "0.65 eV"}}, "failed": {"barrier for electrons": "an error in a change of 1.63 eV, against a bar of 0.50 and 1.60 for predicting no change"}}, "known_limit": "Against 12 measured cases on GaN and SiC, ten of this method's conduction edges were within about 0.8 eV, as often high as low. MgO's was about 3 eV too low, and that of an oxide of Al and Ti 1.5 eV too high. So a change in the barrier for electrons between insulators was no better than predicting none. Where our DFT code holds a lanthanide's 4f shell in the core, it uses pslibrary's PAW files with an added f projector. That projector was set by agreement with VASP, so a repeat in VASP isn't wholly independent.", "caveats": ["The learned potential treated Pr as La. DFT has Pr with its 4f shell in the core, so the edges leave out any 4f levels.", "By our own rule, a cell is partly crystallised if its cations' strongest Bragg peak is over half a perfect crystal's. Glassy ones have 0.15 to 0.4 of it, and some lie between.", "The hybrid's gaps of these glasses can miss those of real films by about 2 eV either way. Silica's is 9.9 eV against a measured 8.9 (Afanas'ev and Stesmans, 2000), and MgO's barriers on GaN are 2.3 eV for holes and 0.1 for electrons, against a measured 1.2 and 2.8 (Supardan and colleagues, 2019)."], "quench_ps": 14.1, "partly_crystallised": false, "density_g_cm3": 4.511, "optical_permittivity_zz": 3.278, "gap_ev": {"r2scan": 4.329, "hse06": 5.322, "dielectric_dependent_pbe0": 6.565, "dielectric_dependent_pbe0_with_vibrations": 6.301}, "cations": {"Al": {"anions_around": 4.16, "median_bond_angstrom": 1.775}, "Pr": {"anions_around": 6.824, "median_bond_angstrom": 2.487}}, "largest_force_left_ev_angstrom": 0.025, "structure_from_learned_potential": {"lattice_angstrom": [[11.55, 0.0, 0.0], [0.0, 11.55, 0.0], [0.0, 0.0, 11.55]], "sites_fractional": [["O", 0.3944, 0.379, 0.4733], ["O", 0.2165, 0.9429, 0.8567], ["O", 0.4275, 0.1255, 0.9149], ["O", 0.1934, 0.3632, 0.8146], ["O", 0.8861, 0.3895, 0.7299], ["O", 0.6504, 0.8028, 0.7067], ["Pr", 0.6014, 0.1857, 0.9913], ["Pr", 0.2464, 0.5365, 0.6865], ["Al", 0.6302, 0.6996, 0.1361], ["O", 0.6979, 0.0937, 0.4125], ["Al", 0.8437, 0.3249, 0.8635], ["O", 0.864, 0.2644, 0.3942], ["O", 0.8415, 0.6766, 0.5865], ["Pr", 0.1964, 0.8938, 0.6663], ["Pr", 0.7522, 0.4764, 0.6019], ["O", 0.327, 0.0654, 0.6843], ["Al", 0.7418, 0.2229, 0.4725], ["Pr", 0.2658, 0.2334, 0.3651], ["O", 0.2772, 0.7264, 0.7416], ["O", 0.1457, 0.1456, 0.008], ["Al", 0.2071, 0.0455, 0.1022], ["Al", 0.3599, 0.9919, 0.8935], ["Al", 0.563, 0.9273, 0.7305], ["O", 0.9021, 0.5461, 0.1597], ["O", 0.7359, 0.505, 0.3579], ["O", 0.6733, 0.5677, 0.0692], ["Al", 0.6714, 0.1715, 0.7181], ["O", 0.9595, 0.2231, 0.8874], ["O", 0.9942, 0.5232, 0.3754], ["O", 0.2602, 0.5323, 0.0212], ["Al", 0.0914, 0.8102, 0.1263], ["O", 0.7378, 0.8756, 0.4936], ["O", 0.3258, 0.9631, 0.0432], ["O", 0.9833, 0.0542, 0.3203], ["Pr", 0.9079, 0.0171, 0.5323], ["O", 0.5395, 0.2309, 0.6655], ["Al", 0.6226, 0.9671, 0.458], ["O", 0.4312, 0.1573, 0.4688], ["O", 0.784, 0.1775, 0.6122], ["Al", 0.8245, 0.5406, 0.0299], ["O", 0.2305, 0.8012, 0.1912], ["O", 0.019, 0.0444, 0.698], ["O", 0.7141, 0.2528, 0.8372], ["Pr", 0.1173, 0.4871, 0.2098], ["Al", 0.3635, 0.4805, 0.3658], ["Al", 0.9271, 0.0425, 0.1701], ["Al", 0.1026, 0.5223, 0.4769], ["O", 0.0883, 0.6336, 0.5792], ["O", 0.0922, 0.3035, 0.2897], ["O", 0.0084, 0.7767, 0.2466], ["Pr", 0.4209, 0.8855, 0.2003], ["O", 0.0204, 0.8517, 0.5243], ["Al", 0.7067, 0.7523, 0.5755], ["Pr", 0.6567, 0.6929, 0.8724], ["O", 0.6246, 0.6403, 0.5161], ["O", 0.4816, 0.7166, 0.1038], ["O", 0.2563, 0.0642, 0.2453], ["O", 0.6518, 0.5158, 0.7674], ["O", 0.0703, 0.9659, 0.1235], ["O", 0.4161, 0.4353, 0.7176], ["O", 0.3207, 0.3967, 0.2418], ["O", 0.1318, 0.4047, 0.5682], ["Al", 0.5007, 0.2836, 0.5258], ["Al", 0.516, 0.4718, 0.8228], ["O", 0.8635, 0.6329, 0.916], ["O", 0.5537, 0.9677, 0.3244], ["O", 0.9364, 0.1955, 0.1415], ["O", 0.6397, 0.331, 0.4848], ["Pr", 0.7965, 0.3626, 0.2219], ["O", 0.1033, 0.5724, 0.8497], ["Al", 0.9813, 0.7316, 0.6156], ["Pr", 0.3621, 0.2491, 0.7814], ["O", 0.527, 0.9623, 0.5797], ["Pr", 0.8685, 0.6703, 0.3275], ["O", 0.4577, 0.8874, 0.8354], ["O", 0.7882, 0.986, 0.223], ["O", 0.0759, 0.7639, 0.9858], ["Pr", 0.3056, 0.7319, 0.9313], ["Pr", 0.0145, 0.9956, 0.8885], ["O", 0.7093, 0.7958, 0.0502], ["O", 0.6036, 0.0092, 0.1033], ["Al", 0.6564, 0.0684, 0.2523], ["O", 0.6614, 0.7123, 0.2812], ["Al", 0.0005, 0.2046, 0.3584], ["O", 0.4825, 0.5541, 0.3114], ["O", 0.07, 0.1669, 0.4909], ["O", 0.6476, 0.0385, 0.7833], ["O", 0.2914, 0.9445, 0.482], ["O", 0.8178, 0.3923, 0.9975], ["Al", 0.1576, 0.4563, 0.9313], ["Al", 0.0032, 0.6828, 0.8775], ["Pr", 0.0413, 0.2673, 0.6794], ["Al", 0.6137, 0.5964, 0.3709], ["O", 0.2318, 0.5484, 0.398], ["Al", 0.7381, 0.937, 0.0846], ["Pr", 0.446, 0.497, 0.0915], ["O", 0.4981, 0.3653, 0.9356], ["O", 0.8618, 0.9963, 0.0208], ["O", 0.4721, 0.6005, 0.8962], ["Pr", 0.1399, 0.9138, 0.3506], ["Al", 0.3932, 0.0361, 0.5506], ["O", 0.0755, 0.3852, 0.036], ["Al", 0.0277, 0.242, 0.0256], ["O", 0.6564, 0.2152, 0.1984], ["O", 0.9964, 0.782, 0.7594]]}, "structure_after_r2scan": {"lattice_angstrom": [[11.329, 0.129, 0.154], [0.129, 11.617, -0.171], [0.154, -0.171, 11.413]], "sites_fractional": [["O", 0.4075, 0.384, 0.4537], ["O", 0.2076, 0.9195, 0.8604], ["O", 0.419, 0.1185, 0.932], ["O", 0.2024, 0.3666, 0.8094], ["O", 0.891, 0.3771, 0.718], ["O", 0.658, 0.8052, 0.7086], ["Pr", 0.5988, 0.1758, 0.9904], ["Pr", 0.2534, 0.5282, 0.6829], ["Al", 0.6288, 0.6964, 0.1333], ["O", 0.6847, 0.1037, 0.4118], ["Al", 0.8489, 0.3223, 0.8576], ["O", 0.8573, 0.271, 0.4004], ["O", 0.8446, 0.6815, 0.5696], ["Pr", 0.1965, 0.8753, 0.6641], ["Pr", 0.767, 0.4824, 0.5853], ["O", 0.3344, 0.0411, 0.7265], ["Al", 0.7345, 0.2249, 0.4829], ["Pr", 0.2651, 0.245, 0.3778], ["O", 0.2878, 0.7148, 0.7313], ["O", 0.1493, 0.1421, 0.002], ["Al", 0.2087, 0.0475, 0.1019], ["Al", 0.3525, 0.9874, 0.8825], ["Al", 0.5646, 0.9274, 0.7371], ["O", 0.902, 0.5489, 0.1576], ["O", 0.7339, 0.5029, 0.359], ["O", 0.6692, 0.5633, 0.0632], ["Al", 0.6774, 0.1613, 0.7263], ["O", 0.9692, 0.2213, 0.8811], ["O", 0.9916, 0.5268, 0.38], ["O", 0.2518, 0.5395, 0.0248], ["Al", 0.0909, 0.8159, 0.1311], ["O", 0.7372, 0.8815, 0.4896], ["O", 0.3197, 0.9535, 0.0365], ["O", 0.9756, 0.0589, 0.3217], ["Pr", 0.913, 0.0155, 0.5282], ["O", 0.5446, 0.2175, 0.6807], ["Al", 0.6185, 0.9742, 0.4581], ["O", 0.3752, 0.1925, 0.5469], ["O", 0.7852, 0.1595, 0.612], ["Al", 0.8256, 0.541, 0.0255], ["O", 0.2314, 0.8106, 0.1988], ["O", 0.0294, 0.0449, 0.691], ["O", 0.7231, 0.2436, 0.8444], ["Pr", 0.1211, 0.485, 0.208], ["Al", 0.3692, 0.4817, 0.3505], ["Al", 0.9229, 0.0435, 0.1694], ["Al", 0.1066, 0.5199, 0.4742], ["O", 0.0917, 0.6249, 0.5867], ["O", 0.0891, 0.3062, 0.2898], ["O", 0.0035, 0.7926, 0.2535], ["Pr", 0.4252, 0.8908, 0.1894], ["O", 0.0296, 0.846, 0.5239], ["Al", 0.7058, 0.758, 0.5696], ["Pr", 0.6403, 0.6909, 0.8703], ["O", 0.6193, 0.6489, 0.513], ["O", 0.4809, 0.7155, 0.0886], ["O", 0.26, 0.0715, 0.2456], ["O", 0.6595, 0.5141, 0.7592], ["O", 0.0703, 0.9707, 0.1236], ["O", 0.4365, 0.4141, 0.6888], ["O", 0.3237, 0.3975, 0.2273], ["O", 0.1469, 0.3972, 0.5522], ["Al", 0.4871, 0.3138, 0.5667], ["Al", 0.5242, 0.4596, 0.8076], ["O", 0.8602, 0.6326, 0.9113], ["O", 0.5395, 0.9803, 0.3293], ["O", 0.9357, 0.1959, 0.1397], ["O", 0.6379, 0.3388, 0.5169], ["Pr", 0.7994, 0.361, 0.2184], ["O", 0.1057, 0.5726, 0.8442], ["Al", 0.9833, 0.7302, 0.6129], ["Pr", 0.3666, 0.2393, 0.7937], ["O", 0.5262, 0.9731, 0.5874], ["Pr", 0.8687, 0.6745, 0.3261], ["O", 0.4623, 0.8755, 0.8425], ["O", 0.7823, 0.9883, 0.2239], ["O", 0.0755, 0.7566, 0.993], ["Pr", 0.3, 0.7345, 0.9291], ["Pr", 0.017, 0.0022, 0.8853], ["O", 0.7078, 0.7926, 0.0481], ["O", 0.5971, 0.0066, 0.1059], ["Al", 0.6479, 0.0748, 0.253], ["O", 0.6613, 0.7138, 0.2789], ["Al", 0.9977, 0.2087, 0.3586], ["O", 0.4857, 0.5585, 0.2938], ["O", 0.0751, 0.1667, 0.4847], ["O", 0.6467, 0.0356, 0.8002], ["O", 0.2888, 0.9592, 0.4971], ["O", 0.8271, 0.3925, 0.9948], ["Al", 0.1573, 0.4604, 0.9296], ["Al", 0.0018, 0.6849, 0.8775], ["Pr", 0.0553, 0.2617, 0.6748], ["Al", 0.6116, 0.5988, 0.3671], ["O", 0.2336, 0.5502, 0.3882], ["Al", 0.7362, 0.9332, 0.0845], ["Pr", 0.444, 0.4983, 0.0793], ["O", 0.4964, 0.3588, 0.9228], ["O", 0.8595, 0.995, 0.0196], ["O", 0.4605, 0.5854, 0.8793], ["Pr", 0.1447, 0.9287, 0.3522], ["Al", 0.3842, 0.0461, 0.5786], ["O", 0.0785, 0.3835, 0.0325], ["Al", 0.0305, 0.2427, 0.0227], ["O", 0.6533, 0.2176, 0.1936], ["O", 0.9961, 0.7832, 0.7595]]}, "run_times": ["r²SCAN and HSE06 on the channel's crystal in our DFT code (8 atoms): 8 s on 16 vCPUs (Intel Xeon).", "melt, quench and vibrations of the glass with PET-MAD, 6 runs (105 atoms): 2,130 to 2,552 s each on 4 vCPUs (AMD EPYC).", "r²SCAN relaxation of the glass in our DFT code, 6 runs (105 atoms): 150 to 435 s each on 16 vCPUs (AMD EPYC, Intel Xeon).", "levels of the glass in our DFT code, once with HSE06 and twice with dielectric-dependent PBE0, 6 runs (105 atoms): 235 to 330 s each on 16 vCPUs (AMD EPYC).", "melt and quench of the insulator on the channel with PET-MAD, 10 runs (280 atoms): 670 to 3,869 s each on 16 vCPUs (AMD EPYC, Intel Xeon).", "r²SCAN relaxation of the stack in our DFT code, 10 runs (376 atoms): 255 to 521 s each on 16 vCPUs (AMD EPYC, Intel Xeon)."]}